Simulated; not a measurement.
{"formula": "HfAl3", "space_group": "I4/mmm", "property": "relaxed structure and ground state", "method": {"name": "rev-vdW-DF2", "program": "VASP 6.6.1", "in_general": "The crystal is relaxed with density functional theory in VASP, a plane-wave PAW code, using rev-vdW-DF2, a nonlocal van der Waals functional, with spin. DFT starts from a learned potential's guess (PET-MAD or PET-OMat) where that lies near the starting structure, and from the starting structure too where the guess goes far. A few collinear magnetic orders are tried wherever a moment survives, and the relaxation keeps the starting symmetry unless such an order lowers it. All this is at 0 K, for perfectly ordered crystals, without zero-point energy, spin–orbit coupling or a Hubbard U. VASP gives the energies, forces and stresses, and our own optimiser moves the atoms and the cell, with the stress corrected for the finite cutoff."}, "values": {"volume_Å3_per_atom": 17.01, "density_g_per_cm3": 6.33, "formation_energy_eV_per_atom": -0.404, "band_gap_eV": 0.0, "magnetic_order": "none"}, "structure": {"cell": {"a": 3.986, "c": 17.138}, "sites": [["Hf", "4e", 0, 0, 0.1195], ["Al", "4c", 0, 0.5, 0], ["Al", "4d", 0, 0.5, 0.25], ["Al", "4e", 0, 0, 0.3754]], "relaxed_in": "rev-vdW-DF2", "starting_structure": "a calculated one from the Materials Project", "before_relaxation": {"space_group": "I4/mmm", "cell": {"a": 3.97, "c": 17.086}, "sites": [["Hf", "4e", 0, 0, 0.1194], ["Al", "4c", 0, 0.5, 0], ["Al", "4d", 0, 0.5, 0.25], ["Al", "4e", 0, 0, 0.3751]]}}, "notes_on_the_results": {"notes": ["Relaxed HfAl₃: space group I4/mmm, 8 atoms in the primitive cell, 17.01 Å³ per atom, 6.33 g/cm³", "Neighbours: Hf has 12 Al (4 at 2.82, 4 at 2.86 and 4 at 3.00 Å) [cuboctahedron]. Al1 has 8 Al (4 at 2.82 and 4 at 2.92 Å) and 4 Hf at 2.86 Å [cuboctahedron]. Al2 has 8 Al (4 at 2.82 and 4 at 2.93 Å) and 4 Hf at 3.00 Å [cuboctahedron]. Al3 has 4 Hf at 2.82 Å and 8 Al (4 at 2.92 and 4 at 2.93 Å) [cuboctahedron]. The shortest Hf–Hf distance is 3.99 Å.", "Formation energy: −0.404 eV per atom, from hcp Hf (space group P6_3/mmc) and fcc Al (space group Fm-3m).", "Magnetism: no moments survive from a start with parallel spins.", "Band gap (rev-vdW-DF2): none, so it is a metal. The density of states at the Fermi level, averaged over about 0.1 eV, is 0.27 per eV per atom."]}, "run_times": {"this_calculation": ["The learned potential PET-MAD, first guess at the structure, which DFT may not use (8 atoms): 7 s on 4 vCPUs (AMD EPYC).", "VASP, rev-vdW-DF2 single point, 2 runs (8 atoms): 39 s (75 k-points, spin-polarised, light settings) and 40 s (400 k-points) on 16 vCPUs.", "The learned potential PET-OMat, finite-difference Hessian to precondition DFT's relaxation, 2 runs (8 atoms): 9 to 10 s each on 4 vCPUs (AMD EPYC).", "VASP, rev-vdW-DF2 relaxation, 2 runs (8 atoms, 3 steps): 62 s (144 k-points) and 89 s (400 k-points) on 16 vCPUs (AMD EPYC).", "VASP, rev-vdW-DF2 single point with band energies (8 atoms, 400 k-points, bands at 87 k-points): 55 s on 16 vCPUs (AMD EPYC).", "Together these used 78 vCPU-minutes."]}}